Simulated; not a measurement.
{"formula": "Sr2Zr7O16", "space_group": "R-3", "property": "barrier to an ion's migration", "of": {"ion": "O", "charge": -2, "mechanism": "vacancy", "path": "the easiest"}, "method": {"name": "HSE06 in a supercell, on paths from nudged elastic bands in the learned potential PET-MAD", "program": "The DFT code, with UPET 0.3.1 and ASE 3.30 for the paths", "known_error": "In our tests on 21 barriers of charged defects in insulators, nearly all of them vacancies, HSE06 missed the measured one by 0.16 eV on average and was too low in 17, where r²SCAN missed by 0.13 eV."}, "notes": ["The barrier is the least energy, above the lowest form of one isolated vacancy, at which the hops that were found join into an endless path. The energy to make the vacancy, its binding to other defects, and zero-point motion are left out.", "The supercell has 100 atoms and repeats every 11.6 Å, with the crystal's lattice held. The vacancy is made by removing O²⁻, against a uniform background charge, so no polaron goes with it. The lattice is r²SCAN's, and HSE06's own could give another barrier. The potential has no notion of charge, so its own energies may be those of another charge.", "The potential's own figures and the size corrections come from structures that the learned potential PET-MAD relaxed and DFT didn't. The potential was trained on r²SCAN, and has no notion of charge.", "Each energy has its own size correction, for the strain between the defect and its periodic copies, which the potential finds in a cell of 200 atoms.", "HSE06 samples the supercell's whole zone with one special k-point.", "An element's sites are numbered in the order in which the structure lists them.", "The search follows a limited number of forms and hops, and can miss a lower path.", "Fixed settings of the search for hops, unless a run says otherwise: BFGS relaxes the defect's forms to 0.015 eV/Å or for 150 steps, whichever comes first. Each hop is first relaxed halfway along, in up to 5 of the roomiest ways past the atoms in between. Only hops that may bear on a barrier, and a few more, get a band, by one of those ways. Another way gets one only if its middle lies below that band's top, so a lower way can be missed. A band starts with 5 to 9 images between its ends, and has springs of 1 eV/Å² and the improved tangent. FIRE moves it to 0.3 eV/Å or for 25 steps, and then, with its top image climbing and looser limits for the others, to 0.04 eV/Å or for 80 steps. A band that passes a resting place is split there. A top image that hasn't settled is then moved on its own, by BFGS. A hop is given up if its ends relax to other places, if over 0.12 eV/Å is left on its top image, or if an atom jumps over 2.2 Å between images. In a larger cell BFGS relaxes each form and saddle to 0.01 eV/Å or for 110 steps, with a saddle kept from moving along its unstable mode, or along its band if none is found. It counts as lost there if its fastest atom's distance to one of its 4 nearest neighbours changes by over 0.3 Å. Any band still running 120 minutes into the search is stopped, and so is any relaxation at 180 minutes.", "Fixed settings of the denser bands in PET-MAD: up to 12 hops that still have no saddle, and may decide the easiest path or the barrier that was asked for, get such bands from two starts, and keep the lower. Those have 7 to 35 images between their ends, whatever number the run has set, and springs of 5 eV/Å². FIRE moves them whole for up to 250 steps, and only then do their top images climb, by BFGS. They are given up 220 minutes into the search, and in this potential the search's other two limits on time are 180 minutes longer than usual.", "Fixed settings of DFT's correction of a hop: it takes up to 10 quasi-Newton steps, which start from the potential's force constants and move no atom over 0.2 Å. They end once the next is predicted to change the energy by under 0.02 eV, or 0.06 after the last that is allowed, and that change is added. A saddle whose first forces reach 0.15 eV/Å (rms) is also tested by a step off it, if any step is left. HSE06 takes its own such steps after the semilocal functional's, from that one's geometry and force constants wherever it has settled the cell.", "The remaining notes are on the crystal's structure and ground state.", "The gap in r²SCAN is typically 20 to 30% too narrow, by our tests."], "values": {"barrier_eV": 1.34, "path_crosses_the_crystal": "in the ab plane", "hops_calculated_in_DFT": [{"between": "O4 and O4", "length_Å": 2.6, "saddle_above_the_lowest_form_eV": 1.34}], "neighbours_of_the_moving_ion": {"at_the_limiting_saddle": "2 Zr at 2.00 Å and 4 O at 2.67 to 2.74 Å", "nearest_other_atom_there": "Zr at 3.08 Å", "nearest_Zr_there_had_they_not_moved": "1.83 Å", "nearest_Zr_when_it_is_on_its_lattice_site": "4 at 2.17 to 2.30 Å"}, "size_correction_in_the_barrier_eV": -0.06, "by_the_learned_potential_alone": {"barrier_eV": 1.32, "energies_along_the_limiting_hop_without_size_correction_eV": [0.79, 0.94, 1.22, 1.38, 1.28, 0.99, 0.81], "limiting_hop_bows_by_Å": 0.0}}, "structure": {"cell": {"a": 6.417, "c": 26.833}, "sites": [["Sr", "6c", 0, 0, 0.3335], ["Zr", "3a", 0, 0, 0], ["Zr", "18f", 0.0015, 0.3715, 0.885], ["O", "6c", 0, 0, 0.2367], ["O", "6c", 0, 0, 0.4283], ["O", "18f", 0.0057, 0.2802, 0.9577], ["O", "18f", 0.0135, 0.2898, 0.1367]], "relaxed_in": "r²SCAN", "starting_structure": "a calculated one from the Materials Project"}, "ground_state": {"method": "r²SCAN", "program": "dft", "energy_above_hull_meV_per_atom": 0, "magnetic_order": "none"}, "notes_on_the_results": {"notes": ["As the potential relaxes it, without DFT, the vacancy is lowest at O2. It is 0.76 eV higher at O4, 1.02 eV higher at O3 and 1.30 eV higher at O1.", "The path also needs 1 other kind of hop, with a lower saddle, which this calculation left to the potential.", "For comparison, r²SCAN by the DFT code puts the limiting saddle 1.37 eV above the same form of the vacancy, with the same correction for the cell's size, where HSE06 has 1.34.", "On the vacancy as r²SCAN had relaxed it, HSE06 found forces of 0.10 eV/Å (rms), and took 1 step, which moved atoms by up to 0.03 Å. On the saddle as r²SCAN had relaxed it, HSE06 found forces of 0.11 eV/Å (rms), and took 3 steps, which moved atoms by up to 0.02 Å.", "Of 21 candidate hops, the potential has a finished band for 9. With no correction for the cell's size, it has the limiting hop's top at 1.38 eV. The lowest hops that this calculation left to the potential are one from O2 to O4, of 2.52 Å, with its top at 0.81 eV; one from O2 to O3, of 2.76 Å, at 1.51 eV; one from O4 to O1, of 2.61 Å, at 1.74 eV. Those with no finished band include one from O3 to O3, of 3.08 Å along ⟨1 −1 0⟩, whose roughly relaxed middle lies at 1.92 eV.", "HSE06's barrier was sought only for the easiest path. In the semilocal functional, the easiest path takes 1.37 eV, and joining hops into one network in all three directions takes 2.22 eV, by a calculation that rests partly on structures which only the potential relaxed.", "In the supercell the potential has 1.38 eV for the saddle that limits its own easiest path, and on the same structures, with no atom moved, a second potential, PET-OMat, has 1.36 eV."]}, "run_times": {"this_property": ["HSE06 single point, 7 runs: from 9 s (25 atoms, 16 k-points) to 3.3 min (99 atoms, 1 k-point, charged cell) on 16 vCPUs, summing to 11 min.", "r²SCAN single point, 5 runs: from 5 s (25 atoms, 16 k-points) to 77 s (99 atoms, 1 k-point, charged cell) on 4 vCPUs, summing to 3.7 min.", "The learned potential PET-MAD, relaxations and nudged elastic bands for a vacancy's hops, then single points of the smaller cell in PET-OMat (99 atoms, at least 9 paths, minima and saddles relaxed again with 199 atoms): 34 min on 16 vCPUs (AMD EPYC).", "The learned potential PET-MAD, finite-difference Hessian to precondition DFT's steps, 2 runs (99 atoms): 93 s to 1.7 min each on 4 vCPUs (Intel Xeon).", "Together these used 12 vCPU-hours."]}}